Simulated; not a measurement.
{"formula": "C8H8FNO2", "space_group": "P2_1/c", "property": "band gap", "method": {"name": "HSE06, without phonons or spin–orbit coupling, but for the values that name the coupling", "program": "dft", "known_error": "In our tests on crystals of molecules or rare-gas atoms, HSE06's gap was 2 to 4.6 eV narrower than our G₀W₀'s and 3.8 narrower than one measured band gap, though 0.3 above one edge of absorption."}, "notes": ["Coordinates of k are in the reciprocal axes of the conventional cell."], "structure": {"cell": {"a": 15.44, "b": 4.785, "c": 9.867, "beta": 95.65}, "sites": [["C", "4e", 0.0809, 0.0809, 0.2026], ["C", "4e", 0.1149, 0.6283, 0.6255], ["C", "4e", 0.1356, 0.2327, 0.2956], ["C", "4e", 0.2036, 0.6774, 0.6433], ["C", "4e", 0.2245, 0.1802, 0.3107], ["C", "4e", 0.2603, 0.5283, 0.7348], ["C", "4e", 0.3564, 0.5858, 0.742], ["C", "4e", 0.3965, 0.1071, 0.14], ["H", "4e", 0.0117, 0.1246, 0.1908], ["H", "4e", 0.0743, 0.7444, 0.0539], ["H", "4e", 0.1098, 0.106, 0.8572], ["H", "4e", 0.2661, 0.1981, 0.8835], ["H", "4e", 0.3682, 0.6984, 0.2134], ["H", "4e", 0.3825, 0.6957, 0.9459], ["H", "4e", 0.3946, 0.1558, 0.4196], ["H", "4e", 0.4677, 0.578, 0.8714], ["O", "4e", 0.3824, 0.0399, 0.0164], ["O", "4e", 0.4366, 0.1818, 0.6868], ["N", "4e", 0.4016, 0.5441, 0.8799], ["F", "4e", 0.2364, 0.6182, 0.0694]], "relaxed_in": "r²SCAN+rVV10", "starting_structure": "a measured one from the Crystallography Open Database"}, "values": {"band_gap_eV": 4.95, "gap_type": "indirect", "valence_top_at": "zone-boundary point k = (0, 0.5, 0)", "conduction_bottom_at": "zone-boundary point k = (0.5, 0, 0)", "least_direct_gap_eV": 5.11, "least_direct_gap_at": "zone-boundary point k = (0.5, 0, 0)", "band_gap_with_spin_orbit_eV": 4.95}, "ground_state": {"method": "r²SCAN+rVV10", "program": "dft", "energy_above_hull_meV_per_atom": 217, "band_gap_eV": 4.1, "magnetic_order": "none"}, "notes_on_the_results": {"notes": ["Spin–orbit coupling doesn't change the gap in r²SCAN on this structure, and so is taken not to change HSE06's."]}, "run_times": {"this_property": ["HSE06 single point with band energies (80 atoms, 8 k-points, bands at 4 k-points): 45 s on 32 vCPUs (Intel Xeon).", "r²SCAN single point, 2 runs (80 atoms): 11 s (16 k-points) and 24 s (60 k-points) on 16 vCPUs (Intel Xeon).", "r²SCAN single point with band energies, 2 runs (80 atoms, 16 k-points): 28 s (bands at 10 k-points) and 46 s (bands at 42 k-points) on 16 vCPUs (Intel Xeon).", "r²SCAN+SOC single point with band energies (80 atoms, 16 k-points, with a search for the band edges over many further k-points): 30 s on 16 vCPUs (Intel Xeon).", "Together these used 61 vCPU-minutes.", "Of these, the runs added for a study of the band edges with spin–orbit coupling (methods run: r²SCAN, r²SCAN+SOC) used 37 vCPU-minutes.", "A calculation may also rest on runs that weren't added for it."]}}